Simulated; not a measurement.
{"subject": "Segregation of Th to the coincidence interface of Ir(111) with bcc Ta(110)", "series": ["Guests at the coincidence interface of Ir(111) with bcc Ta(110), in which the guest changes", "Th at the interfaces of Ir (fcc), in which the other material or the faces that meet changes"], "method": "Plane-wave PAW r²SCAN, at a cutoff of 570 eV, with no spin–orbit coupling, zero-point energy or entropy. The periodic cell has 112 sites and one guest for every 0.77 nm² of the interface, 8.2 Å from its images. Its size is fixed, and its second interface, whose atoms are held, is 13.4 Å away across the Ir. The learned potential PET-MAD proposed forms at the interface from 27 starts. r²SCAN relaxed 7 of those forms, mostly the likeliest to be lowest. The perfect crystal, in a cell of 108 sites, was searched likewise. The starts had the guest both on sites and in holes, and an atom that it replaces goes to the perfect crystal. A guest beside a vacancy wasn't tried, and a large one may lie lower there. Nor was it tried on the sites of the Ta or inside that, where it may lie lower. Relaxations ran to 0.015 eV/Å, looser than the program's default, on 5 k-points with a Gaussian smearing of 0.25 eV. Each energy is a single point on 33 k-points, at a smearing of 0.15 eV, with a search for lower electronic states, extrapolated to no smearing. In those the program solves a few k-points and interpolates to the rest, which isn't its default, and the search's trials take a coarser mesh. The other cells' meshes are about as dense. The other methods are such single points on r²SCAN's lowest structures, scaled to their own volume of Ir: PBEsol (330 eV, lengths × 0.9959) and RPBE (330 eV, lengths × 1.011). Neighbours are an element's atoms up to 1.25 times as far as its nearest. A segregation energy is a form's energy less that of the guest's lowest form in the perfect crystal, so a negative one means that the interface binds it. Whether the guest would dissolve or precipitate isn't tested.", "known_errors": "In our tests on 6 cases at interfaces, twice the area moved the lowest segregation energy by 0.04 eV on average (8% of the mean size, and at most 0.11 eV), and the change in the work of separation by 0.07 eV on average (8% of the mean size, and at most 0.18 eV). Harder searches on other potentials found a form over 0.05 eV lower, in the bulk or at the interface, in none of 20 random cases, and on the faces in 4 of 20. None of those tests had a compound wire or SiO2. ", "lab_check": "Too few measurements could be compared to pass or fail our segregation energies at interfaces. Against the only one, a loosely measured enthalpy at Al's interface with Al₂O₃, r²SCAN bound the guest too weakly, by 57% of the measured size.", "clean_interface": {"method": "r²SCAN", "surface_cells_of_wire_and_partner": [6, 5], "angle_between_their_shortest_lattice_vectors_deg": 19.5, "wire_strain_percent": 0, "partner_principal_strains_percent": [0.8, -1.3], "wire_thickness_A": 13.4, "partner_thickness_A": 9.3, "wire_atoms_in_a_full_layer": 12, "wire_atoms_added_at_the_interface": 0, "wires_outer_layers": [{"atoms": 12, "spacing_from_the_partners_first_layer_A": 2.3}], "pairs_across_the_interface": {"Ir-Ta": {"shortest_A": 2.51, "within_3.73_A": {"pairs_per_nm2": 52.1, "mean_A": 3.0}}}, "work_of_separation_J_m2": 5.7, "work_of_parting_one_layer_within_the_wire_J_m2": 3.67, "found_by": "learned potentials' searches over translations and the number of the wire's atoms, with the lowest forms relaxed in r²SCAN. The orientation and termination were chosen, and the interface was kept sharp."}, "in_the_perfect_crystal": [{"form": "in place of Ir", "r²SCAN": {"site_without_the_guest": {"neighbours": "12 Ir at a mean 2.72 Å", "Voronoi_volume_A3": 14.2}, "guest_to_neighbours_A": {"Ir": [2.81, 2.81, 2.81, 2.81, 2.81, 2.81, 2.81, 2.81, 2.81, 2.81, 2.81, 2.81]}, "guest_Voronoi_volume_A3": 15.7, "largest_move_of_the_host_A": 0.09, "guest_Bader_charge_e": 1.69}}], "at_the_interface": [{"form": "in place of Ir, 3.4 Å from the plane", "such_places_per_nm2": 2.6, "r²SCAN": {"site_without_the_guest": {"neighbours": "12 Ir at a mean 2.73 Å", "Voronoi_volume_A3": 14.4}, "guest_to_neighbours_A": {"Ir": [2.76, 2.77, 2.8, 2.81, 2.82, 2.83, 2.83, 2.88, 2.88, 2.92, 2.96, 2.96]}, "guest_Voronoi_volume_A3": 16.3, "largest_move_of_the_host_A": 0.32, "guest_Bader_charge_e": 1.71, "segregation_energy_eV": -0.71}}, {"form": "in place of Ir, 3.4 Å from the plane", "such_places_per_nm2": 2.6, "r²SCAN": {"site_without_the_guest": {"neighbours": "12 Ir at a mean 2.73 Å", "Voronoi_volume_A3": 14.3}, "guest_to_neighbours_A": {"Ir": [2.75, 2.77, 2.81, 2.82, 2.82, 2.82, 2.85, 2.86, 2.87, 2.93, 2.95, 2.95]}, "guest_Voronoi_volume_A3": 16.3, "largest_move_of_the_host_A": 0.35, "guest_Bader_charge_e": 1.71, "segregation_energy_eV": -0.6}}, {"form": "in place of Ir, 3.4 Å from the plane", "such_places_per_nm2": 2.6, "r²SCAN": {"site_without_the_guest": {"neighbours": "12 Ir at a mean 2.73 Å", "Voronoi_volume_A3": 14.4}, "guest_to_neighbours_A": {"Ir": [2.75, 2.78, 2.8, 2.82, 2.82, 2.82, 2.83, 2.84, 2.89, 2.95, 2.95, 2.98]}, "guest_Voronoi_volume_A3": 16.4, "largest_move_of_the_host_A": 0.3, "guest_Bader_charge_e": 1.7, "segregation_energy_eV": -0.58}}, {"form": "in place of Ir, 3.4 Å from the plane (the tightest site)", "such_places_per_nm2": 2.6, "r²SCAN": {"site_without_the_guest": {"neighbours": "12 Ir at a mean 2.72 Å", "Voronoi_volume_A3": 14.2}, "guest_to_neighbours_A": {"Ir": [2.74, 2.78, 2.78, 2.8, 2.81, 2.83, 2.83, 2.84, 2.91, 2.93, 2.95, 2.96]}, "guest_Voronoi_volume_A3": 16.2, "largest_move_of_the_host_A": 0.38, "guest_Bader_charge_e": 1.7, "segregation_energy_eV": -0.55}}, {"form": "in place of Ir, 3.4 Å from the plane", "such_places_per_nm2": 2.6, "r²SCAN": {"site_without_the_guest": {"neighbours": "12 Ir at a mean 2.72 Å", "Voronoi_volume_A3": 14.3}, "guest_to_neighbours_A": {"Ir": [2.76, 2.78, 2.79, 2.79, 2.8, 2.83, 2.84, 2.84, 2.91, 2.94, 2.94, 2.96]}, "guest_Voronoi_volume_A3": 16.3, "largest_move_of_the_host_A": 0.33, "guest_Bader_charge_e": 1.7, "segregation_energy_eV": -0.39}}, {"form": "in place of Ir, 3.4 Å from the plane", "such_places_per_nm2": 2.6, "r²SCAN": {"site_without_the_guest": {"neighbours": "12 Ir at a mean 2.72 Å", "Voronoi_volume_A3": 14.2}, "guest_to_neighbours_A": {"Ir": [2.75, 2.79, 2.79, 2.79, 2.8, 2.8, 2.82, 2.85, 2.89, 2.9, 2.9, 2.94]}, "guest_Voronoi_volume_A3": 16.1, "largest_move_of_the_host_A": 0.36, "guest_Bader_charge_e": 1.69, "segregation_energy_eV": -0.3}}, {"form": "in place of Ir, 1.1 Å from the plane (the roomiest site)", "such_places_per_nm2": 2.6, "r²SCAN": {"site_without_the_guest": {"neighbours": "1 Ta at a mean 2.51 Å and 9 Ir at a mean 2.75 Å", "Voronoi_volume_A3": 15.2}, "guest_off_that_site_A": 0.4, "guest_to_neighbours_A": {"Ta": [2.72, 3.34, 3.35], "Ir": [2.79, 2.82, 2.83, 2.83, 2.83, 2.87, 3.0, 3.01, 3.03]}, "guest_Voronoi_volume_A3": 17.9, "largest_move_of_the_host_A": 0.79, "guest_Bader_charge_e": 1.53, "segregation_energy_eV": 0.54}}], "lowest_form": {"segregation_energy_eV": {"r²SCAN": -0.71, "PBEsol": -0.73, "RPBE": -0.64}, "agreement": "The methods agree on the sign. In r²SCAN, PBEsol and RPBE the interface binds the guest. They span 0.09 eV, or 12% of the largest."}, "cohesion": {"method": "The cell is parted between its two materials by 13 Å of vacuum, with a dipole correction, and relaxed. The change in the work of separation is the guest's energy on the faces less that in its lowest form at the interface (Rice and Wang's measure), so a positive one strengthens it and a negative one embrittles it. This is ideal brittle parting, with no plasticity, and it matters only as far as the guest gathers there. r²SCAN relaxed 5 of the potential's forms on the faces. The two materials stay joined at the cell's second interface.", "lab_check": "This sort missed its lab check, of the sign of a guest's effect on adhesion. With the guest in the lowest form that counted on either face, r²SCAN (in some cases r²SCAN+rVV10) had the right sign in 12 of 13 cases where it lowers a measured adhesion, and in 6 of 11 where it raises one (3 of 11 before we found values on oxides' faces unsound, and stopped counting them). With the guest kept on the wire's face those were 9 of 13 and 9 of 11. Most of the measurements are loose, and a bare face can be far more reactive than a real one.", "doubts": ["Some of these results are doubtful; see the notes after them."], "with_the_guest_on_the_face_of_the_wire": {"form": "in place of Ir, 0.9 Å beyond the outermost plane of the face of Ir", "r²SCAN": {"site_without_the_guest": {"neighbours": "9 Ir at a mean 2.71 Å"}, "guest_off_that_site_A": 0.94, "guest_to_neighbours_A": {"Ir": [2.89, 2.9, 2.92, 2.93, 2.94, 2.96, 3.41, 3.41, 3.43]}, "largest_move_of_the_host_A": 0.1, "guest_Bader_charge_e": 1.87, "change_in_work_function_eV": -1.22, "segregation_energy_eV": -4.45}, "change_in_work_of_separation_eV_per_guest": {"r²SCAN": -3.74, "PBEsol": -3.55, "RPBE": -3.2}}, "with_the_guest_on_the_face_of_the_other_material": {"form": "added, 2.3 Å beyond the outermost plane of the face of Ta", "r²SCAN": {"guest_to_neighbours_A": {"Ta": [2.87, 2.9, 3.26, 3.26]}, "largest_move_of_the_host_A": 0.08, "guest_Bader_charge_e": 0.59, "change_in_work_function_eV": -1.35}}, "notes_on_the_results": {"doubts": ["The clean Ir parts more easily within itself, so this isn't where the joint would break, and its own atoms may also gain by staying on the other face."]}}, "structure": {"about": "The lowest form at the interface, relaxed in r²SCAN, in Å, from the guest outwards. The interface is normal to z.", "cell": [[-4.078, 7.063, 0.0], [-6.797, -7.063, 0.0], [-0.947, -0.616, 22.764]], "atoms": "Th 0.00 0.00 0.00; Ir -1.35 2.40 -0.24; Ir 1.38 -2.39 -0.25; Ir 1.43 2.39 -0.27; Ir 1.24 -0.76 2.40; Ir -2.81 -0.05 -0.19; Ir 2.82 -0.02 -0.25; Ir -1.39 -2.45 -0.25; Ir -1.51 -0.90 2.28; Ir -0.03 1.72 2.31; Ir -1.35 0.77 -2.47; Ir 0.01 -1.60 -2.49; Ir 1.39 0.77 -2.49; Ir -2.67 1.55 2.03; Ir 2.73 1.53 2.04; Ir 0.00 -3.18 1.96; Ir 0.02 3.11 -2.44; Ir -2.69 -1.58 -2.44; Ir 2.72 -1.59 -2.44; Ta -0.72 0.21 4.46; Ir 1.37 3.89 1.94; Ir 3.99 -0.83 2.08; Ir -2.77 -3.11 2.01; Ir 0.02 4.69 -0.24; Ir -4.08 -2.33 -0.24; Ir 4.08 2.32 -0.23; Ir -1.38 4.01 2.06; Ir 0.03 -4.75 -0.23; Ir -4.19 -0.76 2.18; Ir -4.06 0.76 -2.45; Ir 4.09 0.77 -2.46; Ir 2.75 3.13 -2.46; Ir -1.33 -3.96 -2.46; Ir 1.38 -3.95 -2.46; Ir 0.02 1.55 -4.66; Ir -1.34 -0.81 -4.67; Ir 1.38 -0.82 -4.67; Ta 1.67 1.64 4.41; Ta -0.24 -2.54 4.40; Ta 2.36 -1.27 4.51; Ir 5.43 0.00 -0.20; Ta -1.33 2.94 4.41; Ta -3.14 -1.26 4.44; Ir -2.72 1.56 -4.69; Ir 2.76 1.56 -4.69; Ir 0.03 -3.17 -4.69; Ta -3.81 1.66 4.34; Ir -1.39 -5.46 2.09; Ir 1.38 5.48 -2.45; Ir -1.33 3.90 -4.66; Ir -4.05 -0.81 -4.66; Ir -2.68 -3.16 -4.66; Ir 1.39 3.91 -4.66; Ir 4.10 -0.81 -4.66; Ta 1.10 4.51 4.36; Ta 4.73 0.20 4.35; Ta -2.65 -4.12 4.34; Ta 0.75 -0.50 6.78; Ir 0.04 -0.04 -6.87; Ta 0.19 2.32 6.74; Ta -2.28 0.93 6.73; Ta -1.71 -1.92 6.73; Ir -1.34 -5.53 -4.66; Ir -1.33 2.30 -6.87; Ir -2.71 -0.02 -6.86; Ir 1.37 2.36 -6.85; Ir 2.73 -0.01 -6.86; Ir -1.31 -2.37 -6.90; Ir 1.42 -2.40 -6.88; Ta 3.18 0.91 6.71; Ta 1.27 -3.32 6.71; Ta 2.63 3.74 6.67; Ta -4.69 -0.49 6.73; Ta -1.17 -4.73 6.70; Ir 0.01 -4.70 -6.86; Ir 4.10 2.30 -6.87; Ir 0.05 4.69 -6.89; Ta -0.32 5.13 6.76; Ir 2.78 4.66 -6.87; Ir 5.48 -0.05 -6.87; Ta -0.77 0.23 9.06; Ir 1.36 0.82 -9.04; Ir -1.32 0.67 -9.09; Ta 1.68 1.65 9.02; Ir 0.14 -1.63 -9.19; Ta 2.22 -1.18 9.02; Ta -0.25 -2.60 9.01; Ta -1.31 3.05 9.02; Ir -2.63 -1.56 -9.13; Ta -3.23 -1.18 9.01; Ir -0.02 3.13 -9.14; Ir 2.81 -1.56 -9.13; Ta -3.77 1.65 9.01; Ir -4.07 0.82 -9.04; Ir 4.11 0.67 -9.09; Ir 2.78 3.06 -9.15; Ir -1.38 -3.93 -9.14; Ir 1.42 -4.00 -9.15; Ta 1.12 4.46 9.01; Ta 4.68 0.23 9.04; Ta -2.66 -4.02 9.00; Ir 1.50 5.43 -9.19; Ta 0.75 -0.55 11.35; Ta 0.23 2.33 11.36; Ta -1.83 -1.82 11.32; Ta -2.27 1.03 11.34; Ta 3.17 1.03 11.34; Ta 1.24 -3.30 11.35; Ta 2.60 3.76 11.35; Ta -4.68 -0.55 11.35; Ta -1.13 -4.73 11.36; Ta -0.47 5.24 11.32"}, "run_times": ["relaxations with the learned potential PET-MAD, which propose the guest's sites, 3 runs (108 to 112 atoms): 101 to 158 s each on 16 vCPUs (AMD EPYC, Intel Xeon).", "r²SCAN relaxation, 11 runs (108 to 112 atoms): 135 to 1,258 s each on 8 vCPUs (AMD EPYC, Intel Xeon).", "r²SCAN single point, with a search for lower electronic states, in the DFT code, 6 runs (108 to 113 atoms): 302 to 2,820 s each on 16 vCPUs (AMD EPYC, Intel Xeon, Intel Xeon 6975P-C).", "PBEsol stresses of the perfect crystal, for its lattice, in the DFT code (1 atoms): 5 s on 16 vCPUs (AMD EPYC).", "PBEsol single point, with a search for lower electronic states, in the DFT code, 4 runs (108 to 112 atoms): 139 to 657 s each on 8 vCPUs (AMD EPYC).", "RPBE stresses of the perfect crystal, for its lattice, in the DFT code (1 atoms): 5 s on 16 vCPUs (AMD EPYC).", "RPBE single point, with a search for lower electronic states, in the DFT code, 4 runs (108 to 112 atoms): 145 to 658 s each on 8 vCPUs (AMD EPYC).", "r²SCAN relaxation, in which at least one calculation stopped for want of memory, 3 runs: 607 to 746 s each on 8 vCPUs (AMD EPYC, Intel Xeon).", "r²SCAN relaxation, 8 runs (112 to 113 atoms): 280 to 3,563 s each on 16 vCPUs (AMD EPYC, Intel Xeon).", "r²SCAN single point, with a search for lower electronic states, in the DFT code, 8 runs (112 atoms): 46 to 77 s each on one H200.", "r²SCAN relaxation, 3 runs (112 atoms): 18 to 33 s each on one H200.", "PBEsol single point, with a search for lower electronic states, in the DFT code, 4 runs (112 to 113 atoms): 792 to 1,738 s each on 16 vCPUs (AMD EPYC, Intel Xeon).", "RPBE single point, with a search for lower electronic states, in the DFT code, 4 runs (112 to 113 atoms): 564 to 722 s each on 16 vCPUs (AMD EPYC, Intel Xeon 6975P-C)."]}